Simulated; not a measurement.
{"what": "the F 1s, Ga 2p, In 3d and O 1s XPS lines at a defect", "defect": "a vacancy of O", "passivant": "F", "place": "1.3 Å into the amorphous In₃GaZn₂O₈ from interface 1, amorphous In₃GaZn₂O₈ under amorphous Al₂O₃", "stack": "amorphous Al₂O₃ on amorphous In₃GaZn₂O₈", "series": ["XPS lines: F at the O vacancy of amorphous In₃GaZn₂O₈ in a stack of amorphous Al₂O₃ on amorphous In₃GaZn₂O₈, by its depth at interface 1, amorphous In₃GaZn₂O₈ under amorphous Al₂O₃"], "model": "The clean cell has 270 atoms and is 11.0 × 11.0 Å in the plane. It repeats 15 Å of amorphous In₃GaZn₂O₈ and 12 Å of amorphous Al₂O₃, with no vacuum. The periodic stack has 15 Å of amorphous In₃GaZn₂O₈ and 12 Å of amorphous Al₂O₃, with two abrupt interfaces and no hydrogen. Both glasses were melted and quenched together, with walls to keep their cations from mixing, on the learned potential NEP89, and then annealed on the learned potential PET-MAD, while a restraint kept the layers from polarising along the normal. This one was chosen from 8 that r²SCAN relaxed, by their energies, gaps, built-in fields and odd coordinations. It was quenched as InGaZnO₄, and In then replaced half of the Ga, evenly in depth and on the sites with more neighbours. r²SCAN aged it by keeping whichever of 882 local disturbances lowered it, and relaxed its atoms and its period at a fixed area. The glass rearranged on that replacement, with atoms moving by up to 2.1 Å, so a site may have other neighbours than in the InGaZnO₄ stack. It is one model of many possible local structures.", "method": "XPS binding energies by ΔSCF in VASP 6.6.1, with plane waves to 420 eV and PAW potentials, in the screened hybrid HSE06, the meta-GGA r²SCAN and the GGA PBEsol, each self-consistent. A binding energy is the total energy with one core electron taken from one atom, less the ground state's, with the atoms held. The valence electrons relax about the hole. The hole is spherical and has no spin, and the other core electrons are frozen, so there are no multiplets, spin–orbit splittings, satellites or widths. The structures were relaxed beforehand in our DFT code's HSE06. The runs have the one k-point (¼, ¼, ¼). The electron leaves the cell, and the hole's periodic images are removed by this study's own solution of Komsa and Pasquarello's model, with the layers' calculated optical permittivities. That leaves a lone hole at its nearest interface, with the thick layer on each side going on for ever, and with any layer of under 8.5 Å between them as it is. No layer has free carriers. The defect has the lowest form that a search found near its site, from starts that were built by rule or proposed by learned potentials. It's named as it was built, and its bonds show what it became. Only a few of the added and near atoms have a hole. Most near ones were picked for a bond to an added atom or for the largest change of their potential in our DFT code, so they aren't typical. Each charge has the spin that a search for lower electronic states found in our DFT code, and keeps it with the hole. Of the charges that stayed at the defect, those given are up to three that HSE06 has lowest as the Fermi level crosses the upper half of the gap of amorphous In₃GaZn₂O₈, with the one at its top, and the neutral one of a bare O vacancy. None under −4 was tried, and those over +4 only for some impurities and added protons. The defect's own images are removed by that model too, with static permittivities, and its cell is lined up with the clean stack at the far atoms. The PAW files are Al_GW, F, Ga_d, In_d, O and Zn. VASP's warning from BRMIX comes once, as a charged cell's run starts from neutral atoms' densities, and is harmless there. Where mixing didn't settle, a run went on by direct minimisation, and any error from FEXCP is that first try's.", "known_errors": "Against measurements, this study's HSE06 values (r²SCAN's at metals) were off on average by 0.32 eV (28.4%) in 55 shifts of atoms at interfaces or defects (with the right sign in 50 of the 51 of 0.3 eV or more), 0.33 eV (12.1%) in 16 shifts between layers (with the right sign in 16 of the 16 of 0.3 eV or more) and 0.42 eV (42% of a typical shift of 1 eV) in 38 lines counted from another element's or from a metal's Fermi level. Our marks are 25% with nine right signs in ten for each of the first two groups, and 0.5 eV for the third. By those, the first misses. Without GeO₂'s values, whose miss led us to change Ge's PAW file, the first group was 0.29 eV (26.6%) off, and the first misses. 49 more measured values have no calculated one. A measured peak's assignment to a bonding is itself often inferred, and some were measured on another shell, as Ga's and Ge's 3d. Of the shifts in the first two groups, Ga's 6 were 0.39 eV (55%) off, too small; In's 2 were 0.20 eV (41%) off, too small; O's 12 were 0.50 eV (32.1%) off. As a test of the frozen core, HSE06's shifts between gas molecules were set against all-electron ΔSCF in PySCF: F 1s was, on average over 9 shifts, 0.05 eV (3%) off, mostly too large; Ga 2p was, on average over 2 shifts, 0.08 eV (5%) too large; In 3d was, in one shift, within 0.01 eV (1%); O 1s was, on average over 15 shifts, 0.02 eV (1%) off. In r²SCAN, a cell of twice the area moved six shifts in three clean stacks by up to 0.04 eV (4% of a shift of 1 eV), and a 4 × 4 mesh of k-points by up to 0.01. A shift between two layers includes this model's interface dipole. Its error can only be judged from the band offsets, which have the functional's own error too. Over this study's defects the size checks average 0.02, 0.03 and 0.07 eV at charges 0, ±1 and ±2 (about 9, 3 and 6% of the initial-state changes), though far-reaching forms have none. At ±3 and ±4, where few have one, the correction for the defect's images averages 0.4 eV (25%). No higher charge has one, so those are the least sure. ", "conventions": "A shift is positive where the binding energy is higher, and counts from a layer's mean line in the clean stack: Ga 2p, In 3d and O 1s from that of the amorphous In₃GaZn₂O₈ and O 1s from that of the amorphous Al₂O₃. A mean line is that of the layer's regular inner atoms, with their mean initial state and the mean screening of up to three of them. A shift's initial-state part is that of the core's Kohn–Sham level in the ground state, and its final-state part is the rest, which comes from how the hole is screened. Where both layers have an element, each atom's shift counts from the layer in which it lies. No shift between the two layers is given, since this model's interface dipole is probably far from a real stack's. Each binding energy is calculated as a difference from the same line in a gas, and put on an absolute scale by the measured F 1s at 694.23 eV in HF (as given in Huang, J. Chem. Theory Comput., 20, 7990, 2024) and O 1s at 539.9 eV in H₂O (as given in Huang, J. Chem. Theory Comput., 20, 7990, 2024). A shift uses no measured value. The valence edge of amorphous In₃GaZn₂O₈ is its bulk's, at the layer's middle in the clean stack, in each functional's own bands, and a crystal's includes spin–orbit coupling. Its distance from this cell's last filled level is our DFT code's, with r²SCAN's for PBEsol. A measurement from the Fermi level is higher by that level's height over the edge. An IAO charge is an atom's charge in our DFT code's intrinsic atomic orbitals, in HSE06, without the hole. Atoms keep their numbers in the clean stack. A depth counts from the plane that divides two layers, which an interface's own atoms can lie on either side of. Interface 1 is amorphous In₃GaZn₂O₈ under amorphous Al₂O₃. Interface 2 is amorphous In₃GaZn₂O₈ over amorphous Al₂O₃. Added atoms follow the last. A change is an atom's binding energy with the defect, less its own in the clean stack. Places in Å count from the defect's centre, with z across the layers.", "mean_lines_of_the_clean_stack": [{"line": "In 3d", "layer": "amorphous In₃GaZn₂O₈", "inner_atoms": 18, "of_which_a_hole_counts_in_the_mean": 3, "shift_eV": "the zero", "In 3d binding energy from the valence edge of amorphous In₃GaZn₂O₈, less that of gaseous InCl₃ from the vacuum, eV": {"HSE06": -11.09, "r²SCAN": -10.31, "PBEsol": -10.1}, "standard_deviation_of_their_initial_state_shifts_in_PBEsol_eV": 0.25, "slope_of_the_layer's_initial_state_shifts_along_z_in_PBEsol_eV_per_nm": 0.07, "part of the line that is screening by the other layers, in the continuum model, eV": 0.03}, {"line": "Ga 2p", "layer": "amorphous In₃GaZn₂O₈", "inner_atoms": 6, "of_which_a_hole_counts_in_the_mean": 3, "shift_eV": "the zero", "Ga 2p binding energy from the valence edge of amorphous In₃GaZn₂O₈, less that of gaseous GaCl₃ from the vacuum, eV": {"HSE06": -10.93, "r²SCAN": -10.17, "PBEsol": -9.94}, "standard_deviation_of_their_initial_state_shifts_in_PBEsol_eV": 0.24, "slope_of_the_layer's_initial_state_shifts_along_z_in_PBEsol_eV_per_nm": 0.07, "part of the line that is screening by the other layers, in the continuum model, eV": 0.04}, {"line": "O 1s", "layer": "amorphous In₃GaZn₂O₈", "inner_atoms": 47, "of_which_a_hole_counts_in_the_mean": 3, "shift_eV": "the zero", "O 1s binding energy from the valence edge of amorphous In₃GaZn₂O₈, eV": {"HSE06": 527.79, "r²SCAN": 528.61, "PBEsol": 528.94}, "standard_deviation_of_their_initial_state_shifts_in_PBEsol_eV": 0.36, "slope_of_the_layer's_initial_state_shifts_along_z_in_PBEsol_eV_per_nm": 0.07, "part of the line that is screening by the other layers, in the continuum model, eV": 0.03}, {"line": "O 1s", "layer": "amorphous Al₂O₃", "inner_atoms": 37, "of_which_a_hole_counts_in_the_mean": 3, "shift_eV": "the zero", "standard_deviation_of_their_initial_state_shifts_in_PBEsol_eV": 0.4, "slope_of_the_layer's_initial_state_shifts_along_z_in_PBEsol_eV_per_nm": 0.36, "part of the line that is screening by the other layers, in the continuum model, eV": -0.06}], "the_same_atoms_in_the_clean_stack": [{"atom": "Ga8", "place": "1.0 Å into the amorphous In₃GaZn₂O₈ from interface 1", "bonds_angstrom": {"O253": 1.809, "O204": 1.839, "O117": 1.844, "O83": 1.844}, "iao_charge": 1.11, "Ga 2p shift, eV": {"HSE06": -0.54, "r²SCAN": -0.51, "PBEsol": -0.45}, "parts_of_PBEsol's_shift_eV": {"initial_state": -0.6, "final_state": 0.15}}, {"atom": "In25", "place": "0.6 Å into the amorphous Al₂O₃ from interface 1", "bonds_angstrom": {"O106": 2.096, "O117": 2.123, "O229": 2.161, "O122": 2.163, "O225": 2.196}, "iao_charge": 1.31, "In 3d shift, eV": {"HSE06": 0.39, "r²SCAN": 0.39, "PBEsol": 0.39}, "parts_of_PBEsol's_shift_eV": {"initial_state": 0.13, "final_state": 0.26}}, {"atom": "O204", "place": "0.1 Å into the amorphous Al₂O₃ from interface 1", "bonds_angstrom": {"Al149": 1.757, "Al172": 1.801, "Ga8": 1.839}, "bond_angles_degrees": [111, 121, 121], "iao_charge": -0.86, "O 1s shift, eV": {"HSE06": -0.31, "r²SCAN": -0.35, "PBEsol": -0.36}, "parts_of_PBEsol's_shift_eV": {"initial_state": -0.12, "final_state": -0.24}}], "with_the_defect": [{"charge": "+1", "net_spin_moment_mu_B": 0, "Fermi levels at which our DFT code's HSE06 has it lowest of the charges that stayed at the defect, in eV over the valence edge of amorphous In₃GaZn₂O₈ where that layer comes nearest, in a gap of 2.26 eV": [0.0, 2.26], "place": "1.2 Å into the amorphous In₃GaZn₂O₈ from interface 1", "new_bonds_angstrom": {"Ga8–F271": 1.9, "In25–F271": 2.24}, "atoms_with_a_hole": [{"atom": "F271", "which": "added", "place": "1.2 Å into the amorphous In₃GaZn₂O₈ from interface 1", "bonds_angstrom": {"Ga8": 1.902, "In25": 2.239}, "bond_angles_degrees": [111], "iao_charge": -0.5, "F 1s binding energy from the valence edge of amorphous In₃GaZn₂O₈, eV": {"HSE06": 683.06, "r²SCAN": 683.92, "PBEsol": 683.95}}, {"atom": "Ga8", "which": "bonded to the added F", "place": "0.9 Å into the amorphous In₃GaZn₂O₈ from interface 1", "bonds_angstrom": {"O253": 1.777, "O204": 1.796, "O83": 1.808, "F271": 1.902}, "iao_charge": 1.19, "Ga 2p shift, eV": {"HSE06": 0.38, "r²SCAN": 0.37, "PBEsol": 0.35}, "parts_of_PBEsol's_shift_eV": {"initial_state": 0.06, "final_state": 0.29}, "change_eV": {"HSE06": 0.92, "r²SCAN": 0.88, "PBEsol": 0.79}, "parts_of_PBEsol's_change_eV": {"initial_state": 0.66, "final_state": 0.13}}, {"atom": "In25", "which": "bonded to the added F", "place": "0.7 Å into the amorphous Al₂O₃ from interface 1", "bonds_angstrom": {"O106": 2.09, "O122": 2.106, "O229": 2.109, "O225": 2.146, "F271": 2.239}, "iao_charge": 1.35, "In 3d shift, eV": {"HSE06": 1.15, "r²SCAN": 1.12, "PBEsol": 1.05}, "parts_of_PBEsol's_shift_eV": {"initial_state": 0.72, "final_state": 0.33}, "change_eV": {"HSE06": 0.76, "r²SCAN": 0.72, "PBEsol": 0.66}, "parts_of_PBEsol's_change_eV": {"initial_state": 0.58, "final_state": 0.08}}, {"atom": "O204", "which": "2.8 Å from the defect's centre", "place": "0.2 Å into the amorphous Al₂O₃ from interface 1", "bonds_angstrom": {"Al149": 1.759, "Ga8": 1.796, "Al172": 1.836}, "bond_angles_degrees": [114, 119, 123], "iao_charge": -0.84, "O 1s shift, eV": {"HSE06": 0.33, "r²SCAN": 0.27, "PBEsol": 0.22}, "parts_of_PBEsol's_shift_eV": {"initial_state": 0.47, "final_state": -0.25}, "change_eV": {"HSE06": 0.65, "r²SCAN": 0.62, "PBEsol": 0.58}, "parts_of_PBEsol's_change_eV": {"initial_state": 0.58, "final_state": 0.0}}], "near_atoms_angstrom": {"F271": [0.0, 0.0, 0.0], "Ga8": [1.86, 0.29, 0.28], "In25": [-1.09, -0.14, 1.95], "O225": [-0.76, -2.2, 1.47], "O204": [1.68, 1.68, 1.4], "O83": [2.23, -1.25, 1.17], "O130": [0.63, 2.6, -0.92], "O106": [-2.38, 1.18, 0.98], "In31": [-1.09, 2.09, -1.76], "O253": [2.94, 0.17, -1.12], "O218": [0.69, 0.16, -3.08], "Al149": [0.7, 3.0, 0.77], "Ga7": [-0.29, -3.16, -0.08], "O102": [-0.39, -2.61, -1.86], "O70": [-2.21, 0.58, -2.55], "O229": [0.16, 0.86, 3.33], "In39": [-0.91, -1.06, -3.27]}, "PBEsol's initial-state changes of the near atoms' lines, with no hole, eV": {"Ga8 2p": 0.66, "In25 3d": 0.58, "O225 1s": 0.32, "O204 1s": 0.58, "O83 1s": 0.31, "O130 1s": 0.51, "O106 1s": 0.53, "In31 3d": 0.46, "O253 1s": 0.37, "O218 1s": 0.19, "Al149 2p": 0.39, "Ga7 2p": 0.18, "O102 1s": 0.12, "O70 1s": 0.29, "O229 1s": 0.43, "In39 3d": 0.18}}], "agreement_of_the_functionals_on_the_changes": {"margin": 0.1, "all methods": {"on_each_atom's_sign": {"agree": 3, "disagree": 0}, "on_each_pair's_order": {"agree": 2, "disagree": 0, "too_close_to_tell": 1}}, "r²SCAN against HSE06": {"on_each_atom's_sign": {"agree": 3, "disagree": 0}, "on_each_pair's_order": {"agree": 2, "disagree": 0, "too_close_to_tell": 1}, "mean_difference": -0.0367, "mean_absolute_difference_as_percent_of_the_mean_size": 4.7, "mean_absolute_difference_in_changes_between_atoms_as_percent_of_their_mean_size": 3.7}, "PBEsol against HSE06": {"on_each_atom's_sign": {"agree": 3, "disagree": 0}, "on_each_pair's_order": {"agree": 2, "disagree": 0, "too_close_to_tell": 1}, "mean_difference": -0.1, "mean_absolute_difference_as_percent_of_the_mean_size": 12.9, "mean_absolute_difference_in_changes_between_atoms_as_percent_of_their_mean_size": 22.2}}, "median minutes for one hole on 32 CPUs, with each functional starting from the last one's orbitals": {"PBEsol": 5.7, "r²SCAN": 5.5, "HSE06": 51.1}, "run_times": ["single points of the ground state in VASP, in PBEsol, then r²SCAN, then HSE06, 2 runs (270 atoms): 5,388 to 9,191 s each on 32 vCPUs (AMD EPYC, Intel Xeon).", "single points with a core hole in VASP, in PBEsol, then r²SCAN, then HSE06, 19 runs (270 atoms): 2,311 to 5,964 s each on 32 vCPUs (AMD EPYC, Intel Xeon)."]}